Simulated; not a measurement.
{"formula": "Sn4BiSb2", "space_group": "R-3m", "property": "Mössbauer parameters", "of": {"nucleus": "121Sb"}, "method": {"name": "r²SCAN+rVV10", "program": "dft", "known_error": "In our tests its isomer shifts missed 16 measured ones by 0.5 mm/s on average, and its quadrupole couplings missed 83 measured ones of various elements, three of them Sb's, by 10% in the median."}, "notes": ["The parameters are for atoms at rest. Velocities are for the γ ray of 37.13 keV. The coupling is eQVzz, for the ground level's tabulated quadrupole moment Q of −543 mb (Stone, IAEA, INDC(NDS)-0833, 2021).", "The isomer shift is against InSb, from the density at the nucleus by a straight line that is fitted to the measured shifts of 16 sites. In our tests that line put InSb itself at +0.47 mm/s, and not at zero. How well it ranks similar crystals hasn't been tested.", "Spin–orbit coupling is left out, which can move the gradients at and beside Sn, Bi and Sb. In our tests it moved some heavy elements' by next to nothing, and Bi's in Bi₂Se₃ by over half."], "caution": "Some of these results are doubtful; see the notes after them.", "structure": {"cell": {"a": 4.36, "c": 37.754}, "sites": [["Sn", "6c", 0, 0, 0.14], ["Sn", "6c", 0, 0, 0.2849], ["Bi", "3a", 0, 0, 0], ["Sb", "6c", 0, 0, 0.4313]], "relaxed_in": "r²SCAN+rVV10", "starting_structure": "a calculated one from the Open Quantum Materials Database"}, "values": {"sites": {"Sb": {"isomer_shift_mm_per_s": -1.02, "quadrupole_coupling_mm_per_s": -0.1}}}, "ground_state": {"method": "r²SCAN+rVV10", "program": "dft", "energy_above_hull_meV_per_atom": 36, "magnetic_order": "none"}, "notes_on_the_results": {"notes": ["At Sb, a coarser mesh of k-points changes the quadrupole coupling by 0.06 mm/s.", "So its gradient, in 10²¹ V/m², isn't given as a value: Vzz = +0.22 along c and η = 0.", "By Löwdin's projections, Sb's valence shell holds 1.64 s and 3.36 p electrons, of which the p orbital along the axis of Vzz holds 1.12 electrons, and the two across it 1.12 each on average. These counts move charge from anions to cations, so they compare only between sites with like neighbours, and to about 0.03 electron. In our tests an imbalance of under 0.2 electron followed the gradient poorly. In a few test crystals an s electron was worth about −19 mm/s of shift, and a p electron +1."]}, "run_times": {"this_property": ["r²SCAN+rVV10 single point with electric field gradients, 2 runs (7 atoms): 9 s (2,000 k-points) and 11 s (1,024 k-points) on 16 vCPUs (AMD EPYC).", "r²SCAN+rVV10 single point (7 atoms, 432 k-points): 20 s on 4 vCPUs (AMD EPYC).", "Together these used 6.7 vCPU-minutes."]}}